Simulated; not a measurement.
{"formula": "Na2LaPuO6", "space_group": "P2_1/c", "property": "orbital make-up of the electronic states", "method": {"name": "r²SCAN+U (U = 1 eV on Pu), with Löwdin's projections of the states", "program": "dft", "known_error": "We haven't tested it with a U on an f shell, and without a U another choice of orbitals often changes a share by 10 to 60% of itself, and typically moves a centre by 0.1 eV, or by 0.3 for an early metal's d and 0.7 for a metal's p."}, "notes": ["The DFT code projects the states on free atoms' orbitals, made orthogonal by Löwdin's method, and our own script averages over energy, so counts and shares are approximate.", "A shell's centre is the mean energy of the middle 80% of its filled states, over all its element's atoms, and its marks are the means around their 10% and 90% points. Its count includes its share of the bonds, so a formally empty shell has one too.", "What a shell has below the lowest energy that is counted, as in the 2s bands of N, O and F, is left out, so its count can be short.", "Energies are from the valence-band top, and states are counted down to −12 eV. A shell may have gaps between its marks, so its centre is a mean and needn't be a level. Weight in a distant band can pull a mark far out, and the centre too.", "The U lowers the filled states of the shell that it acts on and raises the empty ones, so these figures depend on its size.", "In reality the 5f states of Pu are much changed by spin–orbit coupling and by correlation, which are left out, so their figures are only a rough guide.", "The shares of the highest filled and the lowest empty state are means over any states that are degenerate with them. Those within 0.3 eV can differ, since a flatter band nearby can outweigh that state.", "The rest of the states lies in shells that aren't named, such as most elements' outer s, or in no orbital, as between the atoms. Most metals' empty p shells aren't projected on, so their neighbours' counts and shares take in part of that weight.", "The d shells of La and Pu are wide enough to take in part of the neighbours' states, so their weight in the filled states can be too high.", "The f shell of La is empty in the free atom, so its count is mixed in from other states, and its weight in the filled states depends much on the projection.", "The remaining notes are on the crystal's structure and ground state.", "With spin–orbit coupling a gap in r²SCAN+U is usually too narrow, so it needn't be nearer the real one than the gap without.", "r²SCAN+U can choose the wrong magnetic order, or give one to a crystal that really has none."], "caution": "The crystal's structure or ground state is in some doubt; see the notes after the results.", "structure": {"cell": {"a": 5.765, "b": 5.999, "c": 10.139, "beta": 124.67}, "sites": [["Na", "4e", 0.2467, 0.0429, 0.7406], ["La", "2a", 0, 0, 0], ["Pu", "2d", 0.5, 0, 0.5], ["O", "4e", 0.1644, 0.0615, 0.2751], ["O", "4e", 0.2581, 0.6689, 0.0473], ["O", "4e", 0.4103, 0.2209, 0.0718]], "relaxed_in": "r²SCAN+U (U = 1 eV on Pu)", "starting_structure": "a calculated one from the Alexandria database"}, "values": {"filled_shells": {"La 5d": {"electrons_per_atom": 1.1, "centre_eV": -2.26, "lower_mark_eV": -3.5, "upper_mark_eV": -0.5}, "La 4f": {"electrons_per_atom": 0.2, "centre_eV": -1.25, "lower_mark_eV": -2.8, "upper_mark_eV": -0.2}, "Pu 6d": {"electrons_per_atom": 1.7, "centre_eV": -2.96, "lower_mark_eV": -3.4, "upper_mark_eV": -2.3}, "Pu 5f": {"electrons_per_atom": 4.7, "centre_eV": -1.66, "lower_mark_eV": -2.7, "upper_mark_eV": -0.6}, "O 2p": {"electrons_per_atom": 4.6, "centre_eV": -1.68, "lower_mark_eV": -3.2, "upper_mark_eV": -0.3}}, "shares_within_0.3_eV_of_the_valence_band_top_percent": {"O 2p": 85, "Pu 5f": 6, "La 5d": 1, "La 4f": 1, "the rest": 7}, "shares_within_0.3_eV_of_the_conduction_band_bottom_percent": {"Pu 5f": 77, "O 2p": 18, "La 5d": 2, "La 4f": 1, "the rest": 3}, "shares_of_the_highest_filled_state_percent": {"O 2p": 81, "Pu 5f": 8, "La 4f": 2, "the rest": 9}, "shares_of_the_lowest_empty_state_percent": {"Pu 5f": 79, "O 2p": 13, "La 5d": 6, "the rest": 2}}, "ground_state": {"method": "r²SCAN+U", "program": "dft", "energy_above_hull_meV_per_atom": 54, "magnetic_order": "antiferromagnetic"}, "notes_on_the_results": {"notes": ["The remaining notes are on the crystal's structure and ground state.", "The ground state's moments on plutonium are the spins alone, without the orbital moments that spin–orbit coupling brings. The real moments on plutonium, and their order, may be quite different, or they may vanish.", "The electrons with a U may settle in several states, and this is the lowest that a search found in this cell.", "The ground state's band edges weren't searched for again with spin–orbit coupling, so its gap with that may be too wide."]}, "run_times": {"this_property": ["r²SCAN+U single point with density of states (40 atoms, 45 k-points, 360-point k-mesh for the density of states, spin-polarised): 6.7 min on 16 vCPUs (Intel Xeon)."]}}